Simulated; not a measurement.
{"property": "hyperfine couplings of a paramagnetic defect, as ESR and ENDOR would see them", "host": "rutile SnO₂", "formula": "SnO2", "defect": "In on a site of Sn next to Nb on a site of Sn", "symbol": "In_Sn–Nb_Sn", "charge": 1, "spin_S": "1/2", "method": "Every coupling is calculated by DFT, and not measured, in the plane-wave PAW program VASP 6.6.1 (a patched build), with the tensors as in Szász, Hornos, Marsman and Gali (Phys. Rev. B 88, 075202). Each is under its method's name: the screened hybrid HSE06; DD-PBE0, an unscreened hybrid with a share of 1/ε∞ = 0.243 of exact exchange (with ε∞ from r²SCAN in our DFT code); the meta-GGA r²SCAN; or the GGA PBEsol. With less exact exchange a trapped carrier tends to spread further. The cell has 120 sites, on r²SCAN's lattice from our DFT code, with the Γ point alone, a cutoff of 400 eV and the PAW files In_d, Nb_sv, O and Sn_d_GW. The starting structure and the spin came from an earlier search over sites, shapes and spins, in r²SCAN and HSE06 in our DFT code. HSE06 relaxed it at that spin, aiming at forces under 0.05 eV/Å. Each method was then made self-consistent at that one structure and spin, from HSE06's orbitals. The contact term includes VASP's perturbative term for the core's polarisation at Nb and O, which VASP finds with a GGA's potential in every method. It leaves out the frozen core's polarisation at In and Sn. The calculation is scalar-relativistic, with no spin–orbit coupling, and so has no g shift and no orbital term. It has no vibrations either. Nuclear spins, moments and abundances are from EasySpin's table, after Stone (IAEA INDC(NDS)-0658 and 0650).", "lab_check": "For nuclei other than transition-metal guests' own, the method passed its check against 73 measured couplings of 45 centres: HSE06's median error in a coupling's size was 7%, with 65 within 30%. DD-PBE0's was 7%, r²SCAN's 10% and PBEsol's 19%. HSE06's median error in 16 measured quadrupole couplings' sizes was 8%, and 58 of 71 centres had the point group of their source's model. Signs weren't checked, and many of the measured values were read from abstracts or from others' tables. Another 8 measured centres have no finished calculation.", "known_error": "In tests in HSE06 on a few centres, the largest coupling of the atom with the most spin changed by up to 7% in a cell twice as large (5 centres, in SiC, AlN, Si₃N₄ and HfO₂), by up to 3% with a higher cutoff and finer grids (9 centres), and by under 1% when relaxed further (10). In the first two of those tests, weaker couplings changed by up to 11% and 6%. All of those were at the Γ point. For five more centres in smaller cells of InGaZnO₄, In₂O₃ and ZnO, three of them at a mean-value point, the higher cutoff and finer grids changed none by over 4%. In narrower gaps the spin reaches further, and the errors are larger: for Se⁺ in Si, in PBEsol, 512 sites on a mesh changed the nearest Si's coupling by about 20%, and a weaker one by over a factor of two. Each PAW file was tested on a few small radicals or free ions, against all-electron X2C in PySCF in the same functional, with the coupling's operator by our own code. Each isotope below has VASP's error in a for the worst test with s-like spin, and for the worst with pure p or d spin, whose a comes from polarisation alone, where there was such a test. Those errors are percentages of the all-electron HSE06 value, and a positive one lies on the side away from zero. With p or d spin, much of r²SCAN's and PBEsol's difference from HSE06 in a is this error in the core's treatment, so b and the atoms' spins compare the functionals more fairly. The field gradients weren't tested in that way. Quadrupole couplings of B, Zn, Ga, Ge and In may be somewhat off. Searching 61 defects again, with three times the random moves, found a lower state at 7 of their 183 stable charges (4%).", "definitions": "Couplings are for H = S·A·I, with the state's whole spin S, and include the sign of the isotope's magnetic moment. The isotropic part a is the contact term. The axial part b is half of the dipolar principal value of largest size, so an axial tensor has a + 2b along its axis and a − b across it. At g = 2, 28.0 MHz splits a line by 1 mT. Vzz is the electric field gradient's principal value of largest size, and η is |Vxx − Vyy|/|Vzz|. In the methods other than HSE06, b and Vzz are from the principal values whose axes lie nearest to HSE06's. An atom's spin is the net spin, in electrons, of all the space that is nearer to it than to any other atom, so a vacancy's is shared among its neighbours. The parts by angular momentum are those within its PAW sphere, which misses much of a diffuse orbital and can take in some of a neighbour's. Places are in Å from the defect's middle. They and the axes are in the Cartesian frame of the primitive cell below. A small v is a vacancy.", "structure_in_HSE06": {"in_words": "One In lies on a 6-fold site of Sn, with 6 O at 2.09 to 2.28 Å. One Nb lies on a 6-fold site of Sn, with 6 O at 1.90 to 2.05 Å. Those two atoms are 3.13 Å apart.", "atoms_as_element_x_y_z_spin": ["In -0.06 0.06 -1.56 0.00", "Nb 0.06 -0.06 1.56 0.00", "O 0.98 -0.98 0.17 0.00", "O -0.92 0.91 0.22 0.00", "O 1.47 1.38 1.60 0.00", "O -1.37 -1.49 1.60 0.00", "O 0.96 -0.95 3.14 0.00", "O -0.86 0.86 3.14 0.00", "O 1.53 1.42 -1.59 0.01", "O -1.40 -1.54 -1.60 0.01", "O -0.91 0.90 -3.29 0.00", "O 1.01 -1.00 -3.28 0.90"]}, "spin_on_all_atoms_by_element": {"HSE06": {"In": -0.01, "Nb": 0.0, "O": 1.02, "Sn": -0.02}, "DD-PBE0": {"In": -0.01, "Nb": 0.0, "O": 1.02, "Sn": -0.01}, "r²SCAN": {"In": -0.01, "Nb": 0.0, "O": 1.03, "Sn": -0.03}, "PBEsol": {"In": 0.0, "Nb": 0.0, "O": 1.03, "Sn": -0.03}}, "isotopes": {"¹¹⁵In": {"I": "9/2", "γ/2π_MHz/T": 9.386, "Q_barn": 0.77, "natural_abundance_percent": 95.71, "tests_on_radicals": {"with s-like spin": {"all_electron_a_in_HSE06_MHz": 3007, "VASP's_error_percent": {"HSE06": -3, "r²SCAN": 0, "PBEsol": 1}}, "with pure p spin": {"all_electron_a_in_HSE06_MHz": -489, "VASP's_error_percent": {"HSE06": -3, "r²SCAN": 2, "PBEsol": -2}}, "VASP's_error_in_b_in_HSE06_percent": 0}}, "⁹³Nb": {"I": "9/2", "γ/2π_MHz/T": 10.452, "Q_barn": -0.32, "natural_abundance_percent": 100.0, "tests_on_radicals": {"with pure d spin": {"all_electron_a_in_HSE06_MHz": -672, "VASP's_error_percent": {"HSE06": -18, "r²SCAN": -32, "PBEsol": -20}}}}, "¹⁷O": {"I": "5/2", "γ/2π_MHz/T": -5.774, "Q_barn": -0.0256, "natural_abundance_percent": 0.038, "tests_on_radicals": {"with s-like spin": {"all_electron_a_in_HSE06_MHz": -275, "VASP's_error_percent": {"HSE06": 3, "r²SCAN": 15, "PBEsol": 6}}, "with pure p spin": {"all_electron_a_in_HSE06_MHz": -58.8, "VASP's_error_percent": {"HSE06": 5, "r²SCAN": 69, "PBEsol": 19}}, "VASP's_error_in_b_in_HSE06_percent": 2}}, "¹¹⁹Sn": {"I": "1/2", "γ/2π_MHz/T": -15.966, "natural_abundance_percent": 8.59, "tests_on_radicals": {"with s-like spin": {"all_electron_a_in_HSE06_MHz": -4108, "VASP's_error_percent": {"HSE06": -2, "r²SCAN": -3, "PBEsol": 4}}, "with pure p spin": {"all_electron_a_in_HSE06_MHz": -1134, "VASP's_error_percent": {"HSE06": -9, "r²SCAN": -22, "PBEsol": 8}}, "VASP's_error_in_b_in_HSE06_percent": 0}}}, "about_the_shells": "No symmetry was imposed on the runs. The approximate point group has those of the crystal's operations that keep the nearby atoms within 0.07 Å (0.2 Å in a flexible network, if its bonds match), and the main spins and their couplings within 15%, in HSE06 or on a mesh if one was run. Spins and tensors are averaged over it, since the supercell and its k-point often have less symmetry than the defect. Where they split like nuclei by more than that, the group found is too low. A shell is the nuclei of one element that lie about as far from the defect's middle and whose principal values match within about 5% of the largest, by symmetry or by chance. Its values are their mean, and its place, neighbours and axis are those of one of them. Only the defect's own atoms, those with the most spin and the most strongly coupled are given, and none that lies nearly as close to the defect's image in the next cell. The values are for one frozen structure, whose spin can be gathered on fewer atoms than ESR finds. A real centre that hops or tunnels between like distortions shows their average, and one on another of the host's sites may differ.", "approximate_point_group": "Cs", "shells": [{"nucleus": "¹¹⁵In", "count": 1, "role": "the defect's own", "place_Å": "-0.06 0.06 -1.56", "from_the_nearest_atom_with_the_most_spin_Å": 2.28, "neighbours": "6 O at 2.09 to 2.28 Å", "spin_on_each_atom": {"HSE06": -0.005, "DD-PBE0": -0.005, "r²SCAN": -0.005, "PBEsol": -0.004}, "spin_in_its_sphere_in_HSE06": {"s": -0.002, "p": -0.004, "d": -0.001}, "isotropic_a_MHz": {"HSE06": -47.0, "DD-PBE0": -46.1, "r²SCAN": -54.6, "PBEsol": -55.3}, "axial_b_MHz": {"HSE06": -1.88, "DD-PBE0": -1.86, "r²SCAN": -1.82, "PBEsol": -1.19}, "principal_values_in_HSE06_MHz": [-50.7, -46.0, -44.2], "axis_of_b_in_HSE06": "0.60 -0.60 -0.54", "quadrupole_coupling_eQVzz/h_MHz": {"HSE06": 224, "DD-PBE0": 223, "r²SCAN": 195, "PBEsol": 178}, "η_in_HSE06": 0.6}, {"nucleus": "⁹³Nb", "count": 1, "role": "the defect's own", "place_Å": "0.06 -0.06 1.56", "from_the_nearest_atom_with_the_most_spin_Å": 5.02, "neighbours": "6 O at 1.90 to 2.05 Å", "spin_on_each_atom": {"HSE06": 0.0, "DD-PBE0": 0.0, "r²SCAN": -0.001, "PBEsol": -0.001}, "isotropic_a_MHz": {"HSE06": -0.12, "DD-PBE0": 0.05, "r²SCAN": -0.49, "PBEsol": -1.12}, "core's_part_of_a_in_HSE06_MHz": 0.01, "axial_b_MHz": {"HSE06": 0.14, "DD-PBE0": 0.14, "r²SCAN": 0.11, "PBEsol": 0.09}, "principal_values_in_HSE06_MHz": [-0.28, -0.24, 0.15], "axis_of_b_in_HSE06": "-0.13 0.13 0.98", "quadrupole_coupling_eQVzz/h_MHz": {"HSE06": 36.2, "DD-PBE0": 36.2, "r²SCAN": 35.3, "PBEsol": 33.4}, "η_in_HSE06": 0.43}, {"nucleus": "¹⁷O", "count": 1, "role": "the one with the most spin in HSE06", "place_Å": "1.01 -1.00 -3.28", "neighbours": "2 Sn at 2.16 to 2.18 Å and 1 In at 2.28 Å", "spin_on_each_atom": {"HSE06": 0.897, "DD-PBE0": 0.895, "r²SCAN": 0.648, "PBEsol": 0.424}, "spin_in_its_sphere_in_HSE06": {"s": 0.013, "p": 0.712}, "isotropic_a_MHz": {"HSE06": -51.8, "DD-PBE0": -51.3, "r²SCAN": -73.6, "PBEsol": -16.1}, "core's_part_of_a_in_HSE06_MHz": 113, "axial_b_MHz": {"HSE06": -131, "DD-PBE0": -131, "r²SCAN": -95.9, "PBEsol": -60.3}, "principal_values_in_HSE06_MHz": [-314, 79.8, 78.6], "axis_of_b_in_HSE06": "0.71 0.71 0.00", "quadrupole_coupling_eQVzz/h_MHz": {"HSE06": -13.5, "DD-PBE0": -13.5, "r²SCAN": -7.97, "PBEsol": -2.38}, "η_in_HSE06": 0.27}, {"nucleus": "¹¹⁹Sn", "count": 1, "place_Å": "2.53 -2.53 -3.20", "from_the_nearest_atom_with_the_most_spin_Å": 2.16, "neighbours": "6 O at 1.99 to 2.16 Å", "spin_on_each_atom": {"HSE06": -0.006, "DD-PBE0": -0.006, "r²SCAN": -0.007, "PBEsol": -0.005}, "spin_in_its_sphere_in_HSE06": {"s": -0.003, "p": -0.006, "d": -0.003, "f": 0.001}, "isotropic_a_MHz": {"HSE06": 113, "DD-PBE0": 113, "r²SCAN": 128, "PBEsol": 125}, "axial_b_MHz": {"HSE06": 4.51, "DD-PBE0": 4.45, "r²SCAN": 4.07, "PBEsol": 2.56}, "principal_values_in_HSE06_MHz": [122, 111, 107], "axis_of_b_in_HSE06": "0.71 -0.71 0.05"}, {"nucleus": "¹¹⁹Sn", "count": 1, "place_Å": "-0.04 0.04 -4.88", "from_the_nearest_atom_with_the_most_spin_Å": 2.18, "neighbours": "6 O at 2.01 to 2.18 Å", "spin_on_each_atom": {"HSE06": -0.006, "DD-PBE0": -0.006, "r²SCAN": -0.007, "PBEsol": -0.005}, "spin_in_its_sphere_in_HSE06": {"s": -0.003, "p": -0.006, "d": -0.003, "f": 0.001}, "isotropic_a_MHz": {"HSE06": 102, "DD-PBE0": 102, "r²SCAN": 118, "PBEsol": 125}, "axial_b_MHz": {"HSE06": 5.48, "DD-PBE0": 5.42, "r²SCAN": 4.82, "PBEsol": 3.14}, "principal_values_in_HSE06_MHz": [113, 99.4, 92.8], "axis_of_b_in_HSE06": "0.55 -0.55 0.63"}, {"nucleus": "¹¹⁹Sn", "count": 2, "place_Å": "-2.31 -2.44 -6.40", "from_the_nearest_atom_with_the_most_spin_Å": 4.77, "neighbours": "6 O at 2.05 to 2.08 Å", "spin_on_each_atom": {"HSE06": 0.0, "DD-PBE0": 0.0, "r²SCAN": -0.001, "PBEsol": -0.001}, "spin_in_its_sphere_in_HSE06": {"d": 0.001}, "isotropic_a_MHz": {"HSE06": 17.1, "DD-PBE0": 16.8, "r²SCAN": 28.7, "PBEsol": 25.7}, "axial_b_MHz": {"HSE06": -0.88, "DD-PBE0": -0.89, "r²SCAN": -0.41, "PBEsol": -0.18}, "principal_values_in_HSE06_MHz": [18.0, 17.9, 15.3], "axis_of_b_in_HSE06": "0.57 0.45 0.69"}, {"nucleus": "¹¹⁹Sn", "count": 2, "place_Å": "2.43 2.34 -0.01", "from_the_nearest_atom_with_the_most_spin_Å": 4.9, "neighbours": "6 O at 2.05 to 2.11 Å", "spin_on_each_atom": {"HSE06": 0.0, "DD-PBE0": 0.0, "r²SCAN": 0.0, "PBEsol": -0.001}, "isotropic_a_MHz": {"HSE06": 12.8, "DD-PBE0": 12.7, "r²SCAN": 23.6, "PBEsol": 22.3}, "axial_b_MHz": {"HSE06": -0.64, "DD-PBE0": -0.64, "r²SCAN": -0.37, "PBEsol": -0.22}, "principal_values_in_HSE06_MHz": [13.5, 13.5, 11.6], "axis_of_b_in_HSE06": "0.43 0.58 0.69"}, {"nucleus": "¹¹⁹Sn", "count": 1, "place_Å": "2.42 -2.41 -6.40", "from_the_nearest_atom_with_the_most_spin_Å": 3.7, "neighbours": "6 O at 2.06 to 2.08 Å", "spin_on_each_atom": {"HSE06": 0.0, "DD-PBE0": 0.0, "r²SCAN": -0.001, "PBEsol": -0.001}, "isotropic_a_MHz": {"HSE06": 12.0, "DD-PBE0": 12.0, "r²SCAN": 24.6, "PBEsol": 27.7}, "axial_b_MHz": {"HSE06": -0.45, "DD-PBE0": -0.45, "r²SCAN": -0.39, "PBEsol": -0.28}, "principal_values_in_HSE06_MHz": [12.6, 12.2, 11.0], "axis_of_b_in_HSE06": "-0.45 0.45 0.77"}], "agreement_between_methods": {"about": "Each is against HSE06. The overlap is 1 − Σ|s − s′|/Σ(|s| + |s′|) over all atoms, and is 1 where their spins are the same. The counts and the mean are over the shells above that have a principal value of 5 MHz or more in HSE06, and the mean is of the changes' sizes, in the principal value whose axis lies nearest to that of HSE06's largest. DD-PBE0 has nearly HSE06's share of exact exchange in this host, so their agreement is little test.", "DD-PBE0": {"overlap_of_the_atoms'_spins": 1.0, "shells_with_the_same_sign_of_a": "7 of 7", "same_strongest_shell": true, "mean_change_in_the_largest_principal_value_percent": 1}, "r²SCAN": {"overlap_of_the_atoms'_spins": 0.75, "shells_with_the_same_sign_of_a": "7 of 7", "same_strongest_shell": true, "mean_change_in_the_largest_principal_value_percent": 42}, "PBEsol": {"overlap_of_the_atoms'_spins": 0.54, "shells_with_the_same_sign_of_a": "7 of 7", "same_strongest_shell": true, "mean_change_in_the_largest_principal_value_percent": 47}}, "host_crystal": {"space_group": "P4_2/mnm", "primitive_cell_Å": ["0.0000 0.0000 3.2007", "4.7596 0.0000 0.0000", "0.0000 4.7596 0.0000"], "supercell_matrix": [[-2, 2, -1], [2, -1, -2], [-2, -2, 1]], "nearest_image_Å": 12.4}, "run_times": ["a rough start in PBEsol or PBEsol+U, an HSE06 relaxation, and the couplings in HSE06 and then in the three other methods, in VASP (120 atoms): 6,851 s on 16 vCPUs (AMD EPYC)."]}